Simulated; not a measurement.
{"formula": "BaFeMo2O8", "space_group": "C2/m", "property": "phonon spectrum", "method": {"name": "harmonic phonons by finite displacements in r²SCAN+U", "program": "Our DFT code for the forces and phonopy 4.13 for the dynamical matrices, with our own scripts for the force constants, their interpolation and the sums", "known_error": "In our tests of r²SCAN, 11 of 136 crystals with a measured structure had an imaginary mode, and in 7 crystals whose lowest mode was at 20i to 73i cm⁻¹, VASP's lay within 9 cm⁻¹ of it. Those tests had phonopy's usual interpolation, and not this one, which hasn't been tested against measurement. It's least sure for the softest sound waves, which it can make too stiff or too soft, above all in layers, chains or molecules."}, "notes": ["The force constants are from frozen waves at 6 distinct wavevectors, on a superlattice that is at least 11 Å across.", "The LO–TO splitting is from Born charges and ε∞ found by perturbation theory in our DFT code with PBEsol+U, on the crystal as relaxed in PBEsol+U, with a U of 3.5 eV on Fe and 4.38 eV on Mo, so the longitudinal modes and the highest frequency are less sure than the rest.", "The zone's boundary is listed only where a wave doubles the cell.", "A negative frequency is an imaginary one.", "Wavevectors q are in the reciprocal axes of the conventional cell.", "The remaining notes are on the crystal's structure and ground state.", "In our tests on oxides, the gap in r²SCAN with a U missed measured ones by 0.5 eV on average, and was about as often too wide as too narrow.", "r²SCAN+U can choose the wrong magnetic order, or give one to a crystal that really has none.", "With a U, an order of the d orbitals can distort a crystal far more than it really does."], "caution": "Some of these results are doubtful; see the notes after them.", "structure": {"cell": {"a": 9.983, "b": 5.801, "c": 7.087, "beta": 90.79}, "sites": [["Ba", "2a", 0, 0, 0], ["Fe", "2c", 0, 0, 0.5], ["Mo", "4i", 0.335, 0, 0.2441], ["O", "4i", 0.1667, 0, 0.3184], ["O", "4i", 0.3312, 0, 0.9972], ["O", "8j", 0.0792, 0.2464, 0.6833]], "relaxed_in": "r²SCAN+U (U = 2.5 eV on Fe and 2.7 eV on Mo)", "starting_structure": "a calculated one from the Alexandria database"}, "values": {"has_imaginary_modes": true, "most_imaginary_frequency_cm-1": -82, "most_imaginary_at": "q = (0, 0, 1/2)", "highest_frequency_cm-1": 956, "optical_frequencies_at_gamma_cm-1": [-41, 2, 14, 57, 99, 107, 111, 123, 132, 139, 144, 144, 210, 216, 242, 301, 306, 310, 327, 330, 341, 347, 353, 355, 370, 657, 823, 835, 838, 863, 894, 937, 940], "frequencies_at_zone_boundary_cm-1": {"q = (0, 0, 1/2)": [-82, -52, -49, 56, 57, 59, 81, 85, 101, 110, 115, 116, 160, 160, 165, 212, 222, 244, 273, 305, 310, 325, 328, 333, 362, 366, 373, 380, 653, 821, 838, 841, 895, 922, 938, 939], "q = (1, 0, 0)": [-81, 10, 27, 51, 63, 87, 99, 101, 125, 139, 153, 165, 168, 181, 188, 209, 220, 242, 273, 296, 296, 298, 312, 342, 352, 355, 372, 383, 618, 836, 860, 861, 876, 924, 929, 955], "q = (1, 0, 1/2)": [-70, -42, 48, 51, 69, 91, 101, 110, 122, 128, 132, 163, 171, 174, 184, 213, 214, 235, 275, 297, 298, 321, 333, 341, 342, 352, 358, 376, 616, 838, 861, 864, 884, 923, 930, 941], "q = (1/2, 1/2, 1/2)": [-43, 50, 54, 73, 73, 92, 102, 103, 118, 128, 132, 161, 168, 177, 188, 206, 226, 231, 273, 296, 297, 322, 333, 345, 346, 355, 361, 377, 780, 840, 856, 866, 876, 923, 931, 939], "q = (1/2, 1/2, 0)": [8, 24, 51, 62, 65, 85, 92, 100, 128, 138, 148, 160, 166, 184, 194, 209, 221, 236, 275, 296, 296, 316, 327, 342, 347, 357, 367, 385, 776, 838, 853, 853, 878, 924, 930, 953]}, "dispersion_cm-1": {"(ζ, 0, 0)": {"ζ = 0": [-41, 0, 0, 0, 14, 44, 57, 99, 107, 111, 123, 132, 141, 144, 144, 216, 239, 251, 301, 307, 310, 327, 330, 341, 353, 353, 355, 370, 657, 823, 835, 862, 894, 931, 937, 940], "ζ = 1/2*": [-63, 14, 31, 49, 55, 74, 87, 104, 117, 122, 140, 143, 143, 159, 160, 218, 230, 246, 296, 299, 304, 315, 319, 339, 349, 359, 365, 376, 643, 833, 838, 866, 883, 928, 935, 949], "ζ = 1": [-81, 10, 27, 51, 63, 87, 99, 101, 125, 139, 153, 165, 168, 181, 188, 209, 220, 242, 273, 296, 296, 298, 312, 342, 352, 355, 372, 383, 618, 836, 860, 861, 876, 924, 929, 955]}, "(0, ζ, 0)": {"ζ = 0": [-41, 0, 0, 0, 2, 43, 57, 99, 107, 112, 123, 132, 139, 144, 147, 210, 241, 256, 301, 306, 312, 327, 330, 341, 347, 353, 358, 370, 657, 823, 837, 863, 894, 931, 937, 940], "ζ = 1/2*": [16, 29, 41, 69, 85, 93, 97, 105, 130, 131, 139, 152, 166, 171, 194, 212, 225, 232, 281, 302, 304, 306, 331, 341, 346, 355, 360, 387, 799, 816, 838, 868, 873, 926, 928, 955], "ζ = 1": [-81, 10, 27, 51, 63, 87, 99, 101, 125, 139, 153, 165, 168, 181, 188, 209, 220, 242, 273, 296, 296, 298, 312, 342, 352, 355, 372, 383, 618, 836, 860, 861, 876, 924, 929, 955]}, "(0, 0, ζ)": {"ζ = 0": [-41, 0, 0, 0, 2, 14, 57, 99, 107, 111, 123, 139, 144, 144, 149, 210, 216, 247, 301, 307, 310, 327, 330, 347, 353, 355, 370, 373, 657, 823, 835, 838, 894, 916, 937, 940], "ζ = 1/4*": [-68, -38, -35, 34, 45, 49, 58, 97, 111, 112, 114, 126, 152, 154, 157, 211, 218, 245, 287, 306, 311, 327, 328, 337, 362, 365, 365, 378, 655, 822, 836, 840, 894, 919, 938, 940], "ζ = 1/2": [-82, -52, -49, 56, 57, 59, 81, 85, 101, 110, 115, 116, 160, 160, 165, 212, 222, 244, 273, 305, 310, 325, 328, 333, 362, 366, 373, 380, 653, 821, 838, 841, 895, 922, 938, 939]}}, "density_of_states": {"bin_width_cm-1": 50, "percent_of_modes": [5, 11, 14, 9, 8, 5, 14, 9, 0, 0, 0, 0, 0, 1, 1, 1, 5, 6, 8, 1], "percent_imaginary": 3.1}, "mean_frequency_cm-1": null, "zero_point_energy_meV_per_atom": null, "vibrational_entropy_J_per_K_mol_atoms": null, "isochoric_heat_capacity_J_per_K_mol_atoms": null}, "ground_state": {"method": "r²SCAN+U", "program": "our DFT code", "energy_above_hull_meV_per_atom": 39, "magnetic_order": "ferromagnetic", "kind_of_order_is_decided_in_this_method": false}, "notes_on_the_results": {"notes": ["For the interpolation, each force constant, apart from the dipoles' part, which is summed by Ewald's method, is shared among its pair's periodic images, with weights that fall as the seventh power of their distance, and the shares are then adjusted to meet Born and Huang's conditions of rotational invariance and zero stress. That leaves the modes at the superlattice's own wavevectors as they were calculated.", "There are imaginary modes at 5 of the 6 wavevectors that were calculated. The lowest calculated mode is 82i cm⁻¹ at q = (0, 0, 1/2). It has 70% of its kinetic energy on O and 30% on Mo. O moves furthest. So the crystal would distort at 0 K, unless zero-point motion prevents it. Heat can make such a structure stable, which harmonic phonons can't show.", "The optical frequencies at Γ are without the shift of the longitudinal modes, which takes none above the highest.", "The sums over the modes don't count as values, since they need every mode to be real. With every imaginary mode, which is 3.1% of all, taken as a real one of the same size, the sums over the zone give a mean frequency of 346 cm⁻¹, a zero-point energy of 64.4 meV per atom, and at 298 K an entropy of 26.4 and a heat capacity of 19.2 J/(K·mol of atoms). The lowest gap in the spectrum runs from 194 to 206 cm⁻¹.", "The forces are those of its calculated ferromagnetic order at 0 K.", "Its d or f orbitals are ordered, and how its modes split depends on which of their states the search found.", "The dispersion's lines are in the reciprocal axes of the conventional cell, and run from Γ up to the wave that doubles the primitive cell. A point with * is interpolated, which is least sure for the lowest branches, and can make a real mode imaginary, or an imaginary one real. At ζ = 0 the longitudinal modes have their shift for that direction.", "The remaining notes are on the crystal's structure and ground state.", "The crystal's relaxation began in space group P-3m1 with 12 atoms in the primitive cell, and didn't keep that symmetry.", "The magnetic order is undecided, since the lowest states are too close to rank with confidence.", "The gap depends on the order: in r²SCAN+U and on the same k-points, another state, with opposed spins and no net moment, has a gap that is 0.16 eV wider."]}, "run_times": {"this_property": ["Our DFT code, r²SCAN+U single point, 101 runs (spin-polarised): from 20 s (12 atoms, 128 k-points) to 3.4 min (24 atoms, 64 k-points) on 16 vCPUs, summing to 2.5 h.", "Our DFT code, PBEsol+U single point, 4 runs (12 atoms, spin-polarised): from 7 s (36 k-points, light settings) to 9 s (48 k-points) on 4 vCPUs (Intel Xeon), summing to 31 s.", "Our DFT code, PBEsol+U search for the lowest filling of the orbitals, 2 runs (12 atoms, 18 k-points, spin-polarised, light settings): 7 to 59 s each on 4 vCPUs (Intel Xeon).", "Our DFT code, PBEsol+U relaxation, 2 runs (12 atoms, spin-polarised): 19 s (48 k-points, 9 steps) and 21 s (192 k-points, 2 steps) on 16 vCPUs (Intel Xeon).", "Our DFT code, PBEsol+U single point with band energies, 2 runs (12 atoms, 192 k-points, spin-polarised): 11 s (bands at 21 k-points) and 27 s (bands at 108 k-points) on 16 vCPUs.", "Our DFT code, PBEsol+U DFPT permittivity and Born charges with their ground state (12 atoms, 72 k-points, further k-points of its own for the field's response, spin-polarised): 1.8 min on 16 vCPUs (Intel Xeon).", "phonopy, phonon spectrum and thermal properties from given force constants (12 atoms): 4 s on 4 vCPUs (AMD EPYC).", "phonopy, phonon spectrum and thermal properties from given force constants (12 atoms): 15 s on 1 vCPU (Intel Xeon).", "phonopy, phonon density of states from given force constants (12 atoms): 5 s on 1 vCPU (Intel Xeon).", "phonopy, phonon dispersion from given force constants (12 atoms): 1 s on 1 vCPU (Intel Xeon).", "Together these used 40 vCPU-hours."]}}